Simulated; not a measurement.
{"formula": "VZn6", "space_group": "Fm-3m", "property": "optical response and colour of a metal", "method": {"name": "r²SCAN", "program": "dft", "known_error": "In our tests on 21 metals, its reflectance near 633 nm missed the measured one by 4 percentage points in the median, but by 19 to 28 in copper, TiN and AuAl₂, and in an earlier test by 38 in VN."}, "notes": ["The spectrum is that of independent particles, without local fields or spin–orbit coupling. The free electrons' damping isn't calculated, but taken as 0.1 eV. The transitions between bands are smeared by 0.1 eV, and their lifetimes, which would smooth peaks and dips, are left out.", "A reflectance is a flat surface's at normal incidence, and the colour is that of its mirror reflection in daylight. They and ε are means over polarisations. The film is free-standing and has that mean ε, and the sunlight is AM1.5G. The sphere is far smaller than the wavelength, and a value for a range is a mean over photon energy. The dip is the lowest clear local minimum from 390 to 750 nm, and its place is only rough.", "These are the figures of the magnetic order that is given, and can change much with that order. The plasma energy and colour can be far off if the moments are false.", "The lowest plasmon is taken as the first energy at which ε₁ rises through zero with an ε₂ under 2, or under 5 if that zero is sharp. The strongest peak of energy loss can lie far higher. Over 8 eV ε₁ often grazes zero, so the plasmon can be many eV wide, and another zero could have counted. Its energy hasn't been tested against measurement.", "The remaining notes are on the crystal's structure and ground state.", "r²SCAN can give a metal moments that are too large, or that the real one lacks, and can choose the wrong order."], "structure": {"cell": {"a": 7.578}, "sites": [["V", "4a", 0, 0, 0], ["Zn", "24d", 0, 0.25, 0.25]], "relaxed_in": "r²SCAN", "starting_structure": "a calculated one, made by putting other elements into a structure from the Materials Project or the Crystallography Open Database and relaxing it with the learned potential PET-OMat"}, "values": {"unscreened_plasma_energy_of_free_electrons_eV": 4.84, "lowest_plasmon_eV": 12.95, "interband_onset_eV": null, "reflectance_percent": {"450 nm": 45, "550 nm": 41, "633 nm": 45, "650 nm": 46}, "permittivity_at_633_nm": {"ε1": 2.6, "ε2": 14}, "dip_in_reflectance": {"wavelength_nm": 530, "reflectance_percent": 41}, "interband_ε2": {"0.5 eV": 17, "0.75 eV": 26, "1 eV": 37, "1.25 eV": 25, "1.5 eV": 17, "2 eV": 13, "3 eV": 27, "5 eV": 5.1}, "colour_CIELAB": {"L*": 71, "a*": 5, "b*": -4, "C*": 6}, "sunlight_absorbed_by_an_opaque_piece_percent": 45, "daylight_through_a_10_nm_film_percent": 32, "absorption_of_a_small_sphere_in_water_um2_per_um3": {"400 to 700 nm": 11, "700 to 1350 nm": 6.8}, "mean_interband_ε2_from_800_to_2500_nm": 26}, "ground_state": {"method": "r²SCAN", "program": "dft", "energy_above_hull_meV_per_atom": 44, "magnetic_order": "ferromagnetic"}, "notes_on_the_results": {"notes": ["The mean ε₁ first rises through zero at 1.73 eV, but with an ε₂ of 15 that is too damped to count as a plasmon. The lowest zero that is sharp, or has little loss, is the plasmon at 12.95 eV.", "Up to 8 eV, the mean ε₂ of the transitions between bands has local peaks of 37 at 1.0 eV and 28 at 3.2 eV. It is already over 1 at 0.3 eV, the lowest energy that is looked at, so no onset is given. A clear window, in which it stays under 1 just above the plasmon, is looked for only where the plasmon lies under 5 eV.", "Between 0.5 and 5 eV, a small sphere of it in water absorbs with its most prominent peak at 2.20 eV, where its cross-section for each volume is 13 μm² per μm³ and ε is 4.7 + 13i. By 5 eV that cross-section has risen further, to 63. The sphere's plasmon needs ε₁ near −3.5 and a small ε₂."]}, "run_times": {"this_property": ["r²SCAN single point with independent-particle optics (7 atoms, 9×9×9 k-mesh, 83 bands, k·p interpolation between the k-points, spin-polarised): 1.9 min on 4 vCPUs (AMD EPYC)."]}}